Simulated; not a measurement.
{"material": "amorphous SiO₂/largely crystalline HfO₂ with an oxide layer of 50% Dy and 50% La", "family": "dipole layers between amorphous silica and largely crystalline hafnia", "design": {"dopant": "La", "codopant": "Dy", "share": 50}, "added_cations_1e14_per_cm2": {"Dy": 3.63, "La": 3.63}, "method": "Learned potentials made this structure. NEP89 quenched the two films, and PET-MAD relaxed them, and then, with every mass set to 25 u, melted the middle of the stack at 5000 K, held it at 3200 K for 4.5 ps, cooled it to 1400 K in 9 ps and then to 100 K, and relaxed it. r²SCAN in our DFT code at 500 eV (PAW, Γ point, dipole correction) then relaxed it for up to 12 steps, towards 0.12 eV/Å. Atoms tagged 0 stayed where the potentials put them, and those tagged 2 moved as one body. The undoped stacks' and crystalline oxides' values were calculated beforehand in our DFT code, with the same PAW files. A threshold shift is the vacuum step of a blank, which is the same stack with a layer of HfO₂, less this stack's. The learned potential is poor for open 4f shells, so it melted Y in place of Dy, and only the DFT relaxation tells the two apart. There Dy is trivalent, with its 4f electrons held in the core, so their levels are left out of the gap.", "check_against_measurements": "This method missed its check: for six elements, differences between mean shifts were 0.32 V off, where 0.25 was allowed and predicting no change gives 0.44. That supports a large change's direction, and not its size. The other quantities are unchecked. Measured with Dy alone, in other stacks: about −0.25 V from a 1 nm cap, of which an unknown share reached the interface (Van Elshocht et al., Journal of Vacuum Science and Technology B 27, 209, 2009).", "limits": "There is no silicon channel, gate metal or fixed charge, and the layer was put at the interface by hand. The potentials have no explicit long-range electrostatics. PET-MAD's energies favour large dipoles more than r²SCAN's do, so it probably exaggerates differences between layers. The slab's free faces can set its gap. The melt's height is fixed by an assumed volume for each oxide, which the added thickness mostly repeats.", "note": "This is one small glass. Its step scatters from glass to glass by 0.6 to 1.2 V, depending on the layer, so only the mean of many is a prediction. A state's shares are as our DFT code divides it among the atoms, and another division would give other shares.", "caution": "Some of these results are doubtful; see the notes after them.", "zero_of_the_shifts": "The blank only adds HfO₂ to HfO₂, which should shift nothing, yet its vacuum step lies 0.26 ± 0.05 V from that of the stack with no layer, for an unknown cause. So the zero of these shifts is unsure by about that much, and those from the blank were mostly more negative than the measured ones.", "threshold_shift_of_all_cells_V": {"mean": -0.479, "standard_error": 0.073, "cells": 128, "mean_from_the_stack_with_no_layer": -0.215}, "r2SCAN": {"vacuum_step_hafnia_less_silica_eV": -1.568, "slab_gap_eV": 3.285, "highest_filled_state_shares": {"O": 0.91, "Si": 0.0, "Hf": 0.01, "La": 0.06, "Dy": 0.02}, "lowest_empty_state_shares": {"O": 0.38, "Si": 0.0, "Hf": 0.61, "La": 0.0, "Dy": 0.0}, "threshold_shift_V": -0.36, "largest_force_left_eV_per_angstrom": 0.284, "dopants": {"Dy": {"effective_coordination_number": 4.81, "oxygen_bond_angstrom": 2.242, "share_of_its_oxygens_on_Si": 0.63, "share_of_its_oxygens_on_Hf": 0.26}, "La": {"effective_coordination_number": 4.83, "oxygen_bond_angstrom": 2.395, "share_of_its_oxygens_on_Si": 0.5, "share_of_its_oxygens_on_Hf": 0.38}}, "Si_O_Si_bridges": 40, "oxygens_on_one_Si": 16, "O_O_bonds": 0}, "structure_from_the_learned_potentials": {"cell_angstrom": [10.5, 10.5, 29.0], "elements": "O O O O Si O O Si Si Si O O Si O O O O Si Si O O O O O Si Si O Si O O O O O Si Si Si O Si Si Si Si O O O O O O Si O O O O O O O O O O Si Si Si O O Si O O Si O O O Si O O O O O Hf O O Hf O O O O Hf O O O O O O O Hf O Hf O Hf O O Hf O O Hf Hf Hf Hf O Hf Hf O O Hf O O Hf O O O O O O Hf Hf O Hf O O O O O Hf Hf Hf O O Hf O Hf O O Hf O O O O O O O La Dy O La O O O Dy Dy La La Dy O O O O", "tags": "10110100000110001001000101100101011111111000110110010101111011101001000121111222212212211111221112221112111221121212212121112112121222221221122211111111111111111111", "positions_angstrom": [[4.198, 6.44, 12.166], [8.428, 9.501, 7.232], [1.42, 2.478, 9.228], [9.014, 6.917, 12.785], [6.46, 1.243, 5.755], [0.008, 8.469, 14.622], [7.334, 5.438, 5.472], [0.918, 10.482, 6.269], [5.293, 10.36, 8.0], [8.407, 6.592, 5.931], [3.147, 2.494, 5.838], [1.841, 7.298, 12.953], [6.083, 9.148, 10.433], [2.041, 4.934, 5.808], [6.105, 4.55, 7.722], [6.341, 0.931, 7.348], [5.199, 10.398, 9.614], [0.314, 2.493, 8.082], [7.405, 8.448, 7.927], [0.208, 7.934, 9.627], [0.814, 1.424, 6.992], [8.409, 8.034, 5.1], [5.873, 8.886, 7.539], [4.887, 2.721, 9.602], [0.693, 5.272, 6.676], [5.043, 1.076, 15.019], [0.055, 1.202, 16.667], [3.574, 0.929, 5.884], [9.287, 2.164, 8.475], [7.64, 5.001, 13.784], [3.861, 0.274, 7.359], [3.497, 1.532, 12.032], [2.281, 0.068, 5.371], [0.676, 9.469, 9.116], [6.097, 8.945, 16.202], [2.612, 6.298, 11.963], [5.871, 1.882, 13.883], [0.892, 6.417, 9.494], [9.148, 1.413, 9.925], [1.323, 4.21, 13.457], [2.519, 1.282, 13.331], [7.872, 6.982, 7.423], [10.147, 10.115, 5.321], [5.003, 0.852, 5.085], [6.224, 9.81, 11.854], [0.076, 5.16, 10.167], [0.218, 3.897, 7.341], [7.94, 5.77, 12.382], [3.448, 1.02, 14.666], [9.927, 5.966, 5.905], [1.153, 6.205, 7.904], [4.952, 5.309, 9.876], [7.592, 0.254, 5.095], [5.529, 10.029, 15.152], [3.555, 4.084, 7.849], [7.689, 1.263, 10.5], [5.082, 7.903, 10.232], [9.919, 2.497, 10.916], [9.859, 4.085, 11.192], [6.264, 4.364, 6.09], [5.248, 6.465, 10.945], [2.003, 9.918, 9.874], [2.239, 6.534, 10.39], [4.898, 4.13, 8.763], [9.981, 10.463, 9.759], [6.743, 2.852, 5.641], [3.355, 4.049, 6.223], [10.374, 4.181, 12.744], [0.94, 9.397, 7.473], [4.732, 4.597, 5.535], [8.635, 9.6, 5.622], [7.414, 8.739, 9.541], [4.626, 9.555, 22.099], [8.354, 6.219, 18.15], [2.924, 1.998, 17.975], [5.442, 5.75, 18.639], [9.404, 4.321, 18.248], [7.395, 0.809, 23.859], [2.097, 9.553, 21.893], [0.855, 2.555, 23.481], [7.394, 7.811, 23.871], [5.231, 1.733, 16.519], [7.394, 4.304, 23.865], [4.951, 4.309, 23.908], [4.601, 0.839, 18.357], [4.951, 7.803, 23.91], [4.63, 2.557, 22.094], [8.529, 7.811, 20.22], [8.444, 2.393, 18.253], [8.078, 4.31, 20.088], [2.934, 4.324, 20.172], [3.494, 9.586, 18.29], [6.1, 2.556, 23.488], [9.873, 9.555, 22.102], [5.089, 4.111, 17.366], [2.785, 6.751, 17.964], [7.19, 2.364, 19.817], [4.953, 0.808, 23.91], [7.346, 6.064, 21.91], [6.098, 9.555, 23.491], [6.042, 7.955, 19.765], [3.37, 7.793, 20.253], [10.02, 0.87, 18.545], [0.85, 6.056, 23.484], [2.132, 2.466, 19.759], [2.014, 9.56, 19.74], [8.592, 0.851, 14.488], [3.512, 7.806, 22.379], [6.094, 6.056, 23.491], [9.744, 4.182, 16.338], [0.88, 0.817, 20.02], [8.759, 7.807, 22.392], [1.238, 5.066, 14.817], [7.344, 9.557, 21.906], [7.126, 6.21, 19.732], [4.629, 6.058, 22.091], [10.207, 4.309, 23.912], [6.736, 4.304, 16.418], [2.148, 7.809, 23.857], [8.558, 0.772, 20.26], [9.875, 6.059, 22.098], [2.045, 6.155, 19.755], [7.305, 9.555, 19.647], [0.232, 5.643, 19.084], [3.515, 4.307, 22.376], [5.456, 2.844, 18.919], [3.408, 0.836, 20.231], [2.101, 2.558, 21.893], [6.051, 0.621, 19.815], [2.148, 4.303, 23.85], [4.506, 7.751, 18.381], [3.517, 0.806, 22.376], [8.763, 4.308, 22.391], [10.208, 0.807, 23.91], [9.877, 2.559, 22.098], [0.853, 9.553, 23.483], [0.861, 7.864, 20.085], [8.765, 0.807, 22.388], [2.148, 0.804, 23.847], [0.04, 7.15, 16.805], [9.99, 7.764, 18.612], [2.099, 6.062, 21.897], [10.206, 7.804, 23.915], [7.35, 2.562, 21.904], [1.414, 0.171, 13.077], [7.59, 8.466, 15.82], [6.026, 9.635, 17.743], [2.343, 4.733, 12.334], [0.147, 8.84, 12.432], [1.548, 3.052, 16.372], [1.758, 2.694, 13.924], [7.953, 2.891, 15.0], [8.338, 4.608, 11.288], [6.681, 6.457, 11.645], [5.008, 7.737, 16.395], [9.431, 9.979, 15.739], [5.929, 1.438, 11.672], [1.955, 7.143, 15.586], [8.816, 6.469, 15.279], [3.015, 1.345, 9.873], [0.646, 9.518, 18.23], [0.512, 3.018, 18.633], [8.728, 9.633, 18.187], [3.358, 4.291, 16.481]]}, "structure_after_r2SCAN": {"cell_angstrom": [10.5, 10.5, 29.0], "elements": "O O O O Si O O Si Si Si O O Si O O O O Si Si O O O O O Si Si O Si O O O O O Si Si Si O Si Si Si Si O O O O O O Si O O O O O O O O O O Si Si Si O O Si O O Si O O O Si O O O O O Hf O O Hf O O O O Hf O O O O O O O Hf O Hf O Hf O O Hf O O Hf Hf Hf Hf O Hf Hf O O Hf O O Hf O O O O O O Hf Hf O Hf O O O O O Hf Hf Hf O O Hf O Hf O O Hf O O O O O O O La Dy O La O O O Dy Dy La La Dy O O O O", "tags": "10110100000110001001000101100101011111111000110110010101111011101001000121111222212212211111221112221112111221121212212121112112121222221221122211111111111111111111", "positions_angstrom": [[4.23, 6.321, 12.134], [8.428, 9.501, 7.232], [1.413, 2.459, 9.235], [9.192, 6.884, 12.373], [6.46, 1.243, 5.755], [-0.398, 8.659, 14.214], [7.334, 5.438, 5.472], [0.918, 10.482, 6.269], [5.293, 10.36, 8.0], [8.407, 6.592, 5.931], [3.147, 2.494, 5.838], [1.945, 7.072, 13.088], [6.05, 9.163, 10.446], [2.041, 4.934, 5.808], [6.105, 4.55, 7.722], [6.341, 0.931, 7.348], [5.174, 10.411, 9.6], [0.314, 2.493, 8.082], [7.405, 8.448, 7.927], [0.146, 7.918, 9.553], [0.814, 1.424, 6.992], [8.409, 8.034, 5.1], [5.873, 8.886, 7.539], [4.898, 2.732, 9.608], [0.693, 5.272, 6.676], [5.202, 1.24, 14.851], [0.395, 1.41, 16.42], [3.574, 0.929, 5.884], [9.287, 2.164, 8.475], [7.662, 5.275, 13.68], [3.861, 0.274, 7.359], [3.53, 1.427, 11.95], [2.281, 0.068, 5.371], [0.647, 9.451, 9.089], [6.266, 9.15, 15.979], [2.64, 6.17, 11.952], [5.906, 2.069, 13.665], [0.838, 6.402, 9.48], [9.145, 1.384, 9.899], [1.341, 4.07, 13.278], [2.614, 1.188, 13.28], [7.872, 6.982, 7.423], [10.147, 10.115, 5.321], [5.003, 0.852, 5.085], [6.179, 9.87, 11.84], [0.027, 5.119, 10.085], [0.218, 3.897, 7.341], [7.985, 5.84, 12.201], [3.554, 1.314, 14.671], [9.927, 5.966, 5.905], [1.153, 6.205, 7.904], [4.901, 5.357, 9.812], [7.592, 0.254, 5.095], [5.598, 10.165, 14.914], [3.555, 4.084, 7.849], [7.677, 1.209, 10.408], [4.992, 7.955, 10.264], [9.899, 2.459, 10.911], [9.811, 4.058, 11.131], [6.264, 4.364, 6.09], [5.238, 6.488, 10.889], [1.958, 9.878, 9.896], [2.129, 6.601, 10.457], [4.898, 4.13, 8.763], [9.968, 10.441, 9.719], [6.743, 2.852, 5.641], [3.355, 4.049, 6.223], [10.358, 4.222, 12.667], [0.94, 9.397, 7.473], [4.732, 4.597, 5.535], [8.635, 9.6, 5.622], [7.369, 8.731, 9.541], [5.01, 9.898, 21.884], [8.716, 6.564, 17.934], [3.357, 2.4, 17.763], [5.767, 6.136, 18.643], [9.751, 4.633, 18.002], [7.779, 1.151, 23.643], [2.481, 9.896, 21.677], [1.239, 2.898, 23.266], [7.779, 8.154, 23.655], [5.57, 1.862, 16.313], [7.779, 4.646, 23.65], [5.336, 4.652, 23.692], [4.974, 1.137, 18.16], [5.335, 8.146, 23.694], [5.014, 2.9, 21.878], [8.937, 8.159, 20.0], [8.767, 2.712, 18.02], [8.471, 4.646, 19.866], [3.32, 4.646, 19.932], [3.797, 9.93, 18.132], [6.484, 2.898, 23.272], [10.257, 9.897, 21.886], [5.146, 4.585, 17.46], [3.234, 6.985, 17.85], [7.549, 2.699, 19.595], [5.337, 1.15, 23.694], [7.73, 6.406, 21.694], [6.482, 9.898, 23.275], [6.441, 8.319, 19.622], [3.723, 8.142, 20.068], [10.358, 1.179, 18.303], [1.234, 6.398, 23.268], [2.477, 2.799, 19.524], [2.332, 9.9, 19.553], [8.489, 1.198, 14.625], [3.896, 8.148, 22.163], [6.478, 6.399, 23.275], [9.734, 4.565, 16.096], [1.228, 1.178, 19.794], [9.143, 8.15, 22.177], [1.479, 4.807, 14.694], [7.729, 9.9, 21.69], [7.538, 6.566, 19.543], [5.013, 6.4, 21.875], [10.591, 4.652, 23.697], [6.667, 4.664, 16.402], [2.532, 8.151, 23.641], [8.937, 1.103, 20.04], [10.259, 6.402, 21.882], [2.384, 6.477, 19.57], [7.707, 9.876, 19.423], [0.63, 5.952, 18.788], [3.899, 4.649, 22.16], [5.792, 3.146, 18.757], [3.76, 1.2, 20.026], [2.486, 2.901, 21.677], [6.448, 0.931, 19.568], [2.532, 4.645, 23.634], [4.882, 8.14, 18.282], [3.901, 1.148, 22.161], [9.147, 4.65, 22.175], [10.592, 1.15, 23.695], [10.262, 2.902, 21.883], [1.237, 9.896, 23.267], [1.217, 8.165, 19.845], [9.149, 1.149, 22.172], [2.532, 1.146, 23.631], [0.485, 7.5, 16.511], [10.385, 8.051, 18.312], [2.483, 6.405, 21.682], [10.59, 8.146, 23.699], [7.734, 2.904, 21.688], [1.676, -0.083, 13.202], [7.761, 8.707, 15.643], [6.268, 9.852, 17.527], [2.362, 4.572, 12.137], [0.398, 8.714, 12.219], [1.936, 3.025, 16.089], [1.664, 2.519, 13.66], [7.848, 3.22, 14.994], [8.275, 4.541, 11.222], [6.718, 6.524, 11.47], [5.201, 7.932, 16.247], [9.567, 10.24, 15.516], [5.916, 1.511, 11.532], [2.555, 6.768, 15.552], [9.042, 6.762, 15.011], [3.018, 1.297, 9.819], [0.959, 9.857, 18.083], [0.873, 3.298, 18.306], [9.041, 9.964, 17.897], [3.51, 4.719, 16.31]]}, "notes_on_the_results": {"known_limit": "Where our DFT code holds a lanthanide's 4f shell in the core, it uses pslibrary's PAW files with an added f projector. That projector was set by agreement with VASP, so a repeat in VASP isn't wholly independent. "}, "run_times": ["melt and quench of 2 cells with the learned potential PET-MAD, 64 runs (164 atoms): 2,774 to 5,912 s each on 4 vCPUs (AMD EPYC, Intel Xeon).", "r²SCAN relaxation in our DFT code, 128 runs (164 atoms): 111 to 2,070 s each on 16 vCPUs (AMD EPYC, Intel Xeon).", "HSE06 single point in our DFT code, 4 runs (164 atoms): 469 to 1,177 s each on 16 vCPUs (AMD EPYC, Intel Xeon)."]}